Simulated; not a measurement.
{"formula": "CoSc2O4", "space_group": "Fd-3m", "property": "relaxed structure and formation energy", "method": {"name": "r²SCAN+U (U = 2.3 eV on Co)", "program": "dft", "known_error": "On oxides and halides with a U in our tests, it missed measured formation enthalpies by 0.03 eV per atom and volumes by 1% on average. Its competing phases and elements may have used any of our builds. Put on one zero, their energies agreed within 0.13 meV per atom in nine of ten, but about one magnetic run in fifty ended in another state."}, "notes": ["A learned potential took the relaxation's first steps, and DFT finished it. No distortion of lower symmetry was looked for, except any that an order of spins or orbitals brings, so the crystal may be unstable against one.", "The hull is built from a list of measured and predicted phases of these elements, in the same method. Most of those were relaxed by a learned potential and then loosely by DFT, which in a few left the potential's cell as it was.", "The energies of the metals with a U, and of O₂, F₂ and Cl₂, each have a shift that is fitted to measured formation enthalpies.", "The formation energy is relative to Co's fitted energy, hcp Sc (ferromagnetic in r²SCAN, unlike the real metal; the moments lower that metal by about 40 meV per Sc atom) and O₂'s fitted energy.", "Our list of phases has no other structure of this formula, so none was compared.", "Its gap is called direct or indirect in the zone of the magnetic cell, which is twice as large as the crystal's primitive cell and folds its bands.", "In our tests on oxides, the gap in r²SCAN with a U missed measured ones by 0.5 eV on average, and was about as often too wide as too narrow.", "r²SCAN+U can choose the wrong magnetic order, or give one to a crystal that really has none."], "caution": "Some of these results are doubtful; see the notes after them.", "values": {"formation_energy_eV_per_atom": -3.136, "energy_above_hull_meV_per_atom": 35, "band_gap_eV": 3.71, "gap_is_direct": true, "least_direct_gap_eV": 3.71, "density_g_per_cm3": 4.22, "volume_Å3_per_atom": 11.95, "magnetic_order": "antiferromagnetic", "kind_of_order_is_decided_in_this_method": true, "net_moment_μB_per_formula_unit": 0.0, "dimensions_of_bonding": 3, "is_polar": false, "nearest_neighbours_Å": {"Co–O": 2.03, "Sc–O": 2.11}, "neighbours": {"Co": "4 O at 2.03 Å [CoO₄ tetrahedron]", "Sc": "6 O at 2.11 Å [ScO₆ octahedron, angles 86 to 94°]", "O": "1 Co at 2.03 Å and 3 Sc at 2.11 Å"}, "shortest_distances_of_other_pairs_Å": {"Sc–Sc": 3.09, "Co–Sc": 3.63, "Co–Co": 3.79}, "lowest_mixture_of_other_formulas": [{"formula": "Sc2O3", "space_group": "Ia-3", "share_of_atoms": 0.714, "formation_energy_eV_per_atom": -3.946, "structure_is_from": "the Materials Project"}, {"formula": "CoO", "space_group": "P6_3mc", "share_of_atoms": 0.286, "formation_energy_eV_per_atom": -1.233, "structure_is_from": "the Materials Project"}], "energy_above_that_mixture_meV_per_atom": 35}, "structure": {"origin_choice": 2, "cell": {"a": 8.747}, "sites": [["Co", "8a", 0.125, 0.125, 0.125], ["Sc", "16d", 0.5, 0.5, 0.5], ["O", "32e", 0.2592, 0.2592, 0.2592]], "relaxed_in": "r²SCAN+U (U = 2.3 eV on Co)", "before_relaxation": {"source": "a calculated one from the Open Quantum Materials Database", "space_group": "Fd-3m", "origin_choice": 2, "cell": {"a": 8.737}, "sites": [["Co", "8a", 0.125, 0.125, 0.125], ["Sc", "16d", 0.5, 0.5, 0.5], ["O", "32e", 0.2587, 0.2587, 0.2587]]}}, "notes_on_the_results": {"notes": ["Through its 4 O, Co shares corners with 12 Sc. Through its 6 O, Sc shares edges with 6 Sc, and corners with 6 Co.", "The CoO in the mixture lies 4 meV per atom below its usual form, which is in space group Fm-3m (COD 1533087).", "Occupations of the d shells' natural orbitals, out of 1 for each spin, with U = 2.3 eV on Co: Co, majority 1.00 × 2, 0.99 × 3 and minority 0.99 × 2, 0.08 × 3.", "The electrons with a U may settle in several states, and this is the lowest that a search found in this cell."]}, "run_times": {"relaxation_and_ground_state": ["The learned potential PET-OMat, first guess at the structure, which DFT may not use (14 atoms): 6 s on 4 vCPUs (AMD EPYC).", "r²SCAN+U single point, 11 runs (spin-polarised): from 7 s (14 atoms, 4×4×4 k-mesh, light settings) to 22 s (28 atoms, 32 k-points, light settings) on 4 vCPUs, summing to 2.4 min.", "r²SCAN+U single point (28 atoms, 108 k-points, spin-polarised): 28 s on 16 vCPUs (AMD EPYC).", "r²SCAN+U search for the lowest filling of the orbitals, 2 runs (spin-polarised, light settings): 18 s (28 atoms, 8 k-points) and 34 s (14 atoms, 16 k-points) on 4 vCPUs (AMD EPYC).", "r²SCAN+U relaxation (14 atoms, 4×4×4 k-mesh, spin-polarised, 5 steps): 22 s on 4 vCPUs (AMD EPYC).", "r²SCAN+U single point (14 atoms, 4×4×4 k-mesh, light settings): 4 s on 4 vCPUs (AMD EPYC).", "r²SCAN+U single point with band energies, 3 runs (28 atoms, 108 k-points, spin-polarised): from 34 s (bands at 33 k-points) to 45 s (bands at 67 k-points) on 16 vCPUs (AMD EPYC), summing to 1.9 min.", "Together these used 53 vCPU-minutes."]}}